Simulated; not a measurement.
{"formula": "NbNiCuIn", "space_group": "F-43m", "property": "plasma frequency and Fermi velocity", "method": {"name": "r²SCAN", "program": "The DFT code and BoltzTraP2 26.3.1", "known_error": "In our tests on 28 metals, its plasma frequencies missed the measured ones by 13% in the median and were mostly too high, most of all in the magnets Fe and FeSn, at 1.7 and 2.6 times the measured."}, "notes": ["BoltzTraP2 interpolated the bands from 120 irreducible k-points. The sums over the Fermi surface are at 300 K, without spin–orbit coupling. The plasma frequency is Drude's, unscreened. All electrons are taken to have one mean free path λ, which isn't calculated. Correlations that make electrons heavier are left out."], "structure": {"cell": {"a": 6.195}, "sites": [["Nb", "4a", 0, 0, 0], ["Ni", "4c", 0.25, 0.25, 0.25], ["Cu", "4d", 0.75, 0.75, 0.75], ["In", "4b", 0.5, 0.5, 0.5]], "relaxed_in": "r²SCAN", "starting_structure": "a calculated one from the Open Quantum Materials Database"}, "values": {"plasma_frequency_eV": 4.18, "rms_fermi_velocity_1e5_m_per_s": 4.29, "resistivity_times_mean_free_path_1e-16_ohm_m2": 12.5}, "ground_state": {"method": "r²SCAN", "program": "dft", "energy_above_hull_meV_per_atom": 92, "magnetic_order": "none"}, "notes_on_the_results": {"notes": ["On their own k-mesh, these sums have 0.54 states per eV and atom at the Fermi level."]}, "run_times": {"this_property": ["r²SCAN single point with band energies, 3 runs (4 atoms, 9×9×9 k-mesh): from 12 s (bands at 56 k-points) to 22 s (bands at 320 k-points) on 4 vCPUs (Intel Xeon), summing to 49 s.", "BoltzTraP2, band interpolation and Boltzmann transport, 2 runs (4 atoms, 2 bands): 3 s (56 irreducible k-points) and 3 s (120 irreducible k-points) on 4 vCPUs (AMD EPYC).", "Together these used 3.7 vCPU-minutes."]}}